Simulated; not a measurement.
{"material": "amorphous Mo₄₉W₂₀Hf₁₈Al₁₃", "family": "amorphous metals", "design": {"base": "Mo", "second": "Hf", "second_percent": 18, "third": "Al", "third_percent": 13, "fourth": "W", "fourth_percent": 20}, "nominal_atomic_percent": {"Al": 13.0, "Hf": 18.0, "Mo": 49.0, "W": 20.0}, "method": "One cell of this glass, which learned potentials quenched from the melt and DFT then relaxed. One cell's values scatter about the glass's. So fast a quench leaves more disorder than a real glass has, and the composition may really crystallise or unmix. VASP then calculated the cells in r²SCAN at one k-point, without spin. A cell counts as relaxed if no force is over 0.15 eV/Å. For the moduli, our DFT code relaxed the atoms of this cell further, to a tolerance of 0.01 eV/Å, in r²SCAN at one k-point, at VASP's volume and with spin treated as in VASP. Atoms moved by up to 0.27 Å, so the moduli are of a slightly different structure from the other values'. Our DFT code then relaxed the atoms again under each of six strains, at ±1%. A cell gives no moduli if an atom then moves by over 0.15 Å. One k-point is coarse for a metal, so a finer mesh could move the moduli either way. The moduli are Voigt's averages, an upper bound. Neighbours are counted within the mean of their solid-angle shells, and their means are over the atoms. The mean bond length averages each kind of bond's median. The formation energy is from the elements' crystals and molecules, whose runs had their own cutoff and k-meshes, with no correction.", "check_against_measurements": {"summary": "Against measurements on amorphous metals, this method's mean error, and its root-mean-square error in a change, were: density 3% high and 9% (31 cases); Young's modulus 9% low and 17% (58 cases, and 2 with no value). Over amorphous materials of all sorts, they were 1% high and 2% for 50 bond lengths, and 1% high and 13% for 53 coordination numbers. No formation energy or thermal conductivity was compared. Magnetisations were compared almost only for alloys rich in Fe, Co and Ni. The spins start parallel, so a dilute alloy can keep a moment here and really be no ferromagnet, as Co₄₅Y₅₅ did, with 0.12 T. Moduli for which DFT relaxed the atoms under strain, as here, weren't compared with measurements. In those that were, a learned potential proposed how the atoms shift, which relaxes them less fully, and so gives stiffer values. So this record's method is probably further below measured moduli, on average, than that comparison shows.", "properties": {"density": {"bar": "missed, with an error in a change of 9%, against a bar of 5.5% and 80% for predicting no change", "least_change_taken_as_resolved": "10%"}, "Young's modulus": {"bar": "unchecked", "least_change_taken_as_resolved": "22%"}}}, "atoms_in_the_cell": {"Al": 12, "Hf": 18, "Mo": 48, "W": 20}, "density_g_per_cm3": 11.686, "youngs_modulus_gpa": 125.092, "mean_coordination": 12.714, "mean_bond_length_angstrom": 2.915, "formation_energy_ev_per_atom": 0.147, "bulk_modulus_gpa": 190.038, "shear_modulus_gpa": 44.988, "failures": [], "structure_from_the_learned_potential": {"cubic_cell_side_angstrom": 11.882, "positions_angstrom": {"Al": [[8.398, 0.566, 3.369], [0.794, 0.617, 6.464], [3.176, 10.86, 1.191], [4.078, 10.322, 4.955], [0.694, 10.298, 0.77], [1.589, 8.086, 7.928], [9.555, 10.28, 9.28], [8.209, 7.959, 9.863], [0.059, 1.913, 10.613], [10.197, 4.748, 1.598], [10.951, 11.692, 2.463], [1.788, 1.603, 8.665]], "Hf": [[10.565, 7.618, 8.436], [5.858, 3.747, 0.34], [3.607, 7.11, 9.919], [8.607, 0.144, 6.818], [7.995, 2.914, 5.232], [3.736, 5.83, 7.0], [11.435, 6.182, 3.98], [7.814, 9.108, 7.291], [1.326, 1.368, 1.414], [8.984, 7.944, 4.734], [9.121, 5.447, 6.748], [5.936, 10.809, 2.272], [10.962, 4.388, 9.008], [7.513, 1.013, 0.434], [3.414, 0.848, 6.246], [4.615, 3.34, 5.182], [3.488, 3.661, 2.329], [1.32, 10.796, 4.214]], "Mo": [[4.316, 1.352, 0.747], [5.781, 9.213, 9.622], [9.32, 1.074, 10.033], [2.41, 7.952, 5.197], [6.204, 4.7, 3.095], [7.466, 8.146, 0.509], [5.613, 10.903, 7.051], [10.683, 0.911, 4.986], [10.57, 11.525, 11.642], [8.842, 9.915, 2.173], [10.713, 2.163, 7.274], [11.6, 8.781, 2.766], [2.182, 6.538, 2.624], [6.099, 1.628, 7.247], [10.549, 2.734, 3.326], [11.273, 3.914, 5.48], [0.711, 6.857, 10.218], [10.008, 10.417, 4.605], [3.09, 2.686, 10.899], [5.998, 0.502, 4.895], [5.548, 8.217, 5.312], [11.561, 0.093, 8.844], [9.001, 3.516, 11.249], [6.144, 6.54, 10.883], [11.202, 10.228, 7.062], [4.854, 4.756, 9.721], [4.239, 8.807, 7.55], [8.736, 5.316, 3.778], [6.595, 7.699, 2.967], [6.584, 5.885, 5.486], [1.968, 0.006, 10.755], [6.006, 1.967, 2.843], [7.885, 10.38, 11.429], [0.534, 5.884, 6.888], [7.263, 10.148, 4.692], [4.708, 6.399, 1.241], [3.705, 8.748, 2.836], [0.758, 4.093, 2.412], [3.574, 0.688, 3.362], [1.527, 2.146, 4.281], [10.394, 2.067, 0.919], [2.203, 10.67, 7.767], [7.109, 11.736, 9.233], [7.741, 5.618, 1.053], [2.58, 5.24, 0.069], [7.855, 5.045, 9.655], [4.345, 6.15, 4.023], [6.345, 4.202, 7.475]], "W": [[9.875, 6.198, 11.203], [0.305, 9.63, 9.874], [2.251, 8.12, 0.512], [4.139, 0.219, 8.979], [8.364, 2.744, 8.359], [2.941, 9.652, 10.234], [5.171, 11.331, 11.2], [3.963, 2.945, 8.135], [10.401, 8.757, 11.624], [0.118, 6.586, 1.019], [2.07, 4.975, 4.709], [11.799, 8.328, 5.721], [1.999, 4.561, 9.284], [6.11, 2.272, 9.886], [1.749, 3.395, 6.754], [0.2, 4.227, 11.673], [6.283, 6.817, 8.105], [9.533, 7.315, 2.03], [4.895, 8.85, 0.379], [8.152, 3.18, 2.17]]}}, "structure_relaxed_by_dft": {"cubic_cell_side_angstrom": 11.887, "positions_angstrom": {"Al": [[8.324, 0.545, 3.405], [0.77, 0.701, 6.454], [3.212, 10.852, 1.21], [3.991, 10.28, 5.03], [0.737, 10.265, 0.82], [1.525, 8.12, 7.896], [9.584, 10.307, 9.303], [8.226, 8.041, 9.874], [0.104, 2.025, 10.536], [10.224, 4.75, 1.59], [10.901, 11.698, 2.416], [1.848, 1.6, 8.666]], "Hf": [[10.614, 7.587, 8.528], [5.816, 3.74, 0.309], [3.564, 7.107, 9.91], [8.63, 0.122, 6.801], [7.97, 2.898, 5.239], [3.723, 5.842, 7.015], [11.383, 6.118, 3.985], [8.146, 9.009, 7.17], [1.357, 1.351, 1.408], [8.847, 7.885, 4.564], [9.228, 5.545, 6.671], [5.949, 10.831, 2.245], [10.925, 4.408, 8.96], [7.493, 1.063, 0.393], [3.421, 0.795, 6.292], [4.647, 3.326, 5.222], [3.498, 3.663, 2.339], [1.268, 10.823, 4.208]], "Mo": [[4.329, 1.34, 0.695], [5.796, 9.238, 9.657], [9.307, 1.146, 10.013], [2.222, 7.832, 5.176], [6.199, 4.644, 3.102], [7.481, 8.138, 0.512], [5.734, 10.781, 7.066], [10.68, 0.84, 4.918], [10.699, 11.59, 11.615], [8.828, 9.879, 2.212], [10.635, 2.125, 7.293], [11.639, 8.763, 2.87], [2.172, 6.562, 2.654], [6.097, 1.554, 7.259], [10.54, 2.682, 3.289], [11.302, 3.811, 5.488], [0.722, 6.887, 10.245], [10.006, 10.368, 4.63], [3.066, 2.756, 10.921], [5.994, 0.43, 4.949], [5.456, 8.181, 5.462], [11.556, 0.144, 8.864], [9.062, 3.559, 11.183], [6.148, 6.517, 10.832], [11.239, 10.234, 7.118], [4.864, 4.75, 9.695], [4.072, 8.943, 7.626], [8.703, 5.251, 3.718], [6.511, 7.616, 2.893], [6.636, 5.934, 5.556], [1.95, 0.029, 10.785], [5.93, 1.936, 2.835], [7.954, 10.408, 11.528], [0.552, 5.877, 6.918], [7.23, 10.058, 4.705], [4.698, 6.404, 1.242], [3.709, 8.789, 2.887], [0.778, 4.093, 2.397], [3.595, 0.691, 3.389], [1.566, 2.158, 4.295], [10.456, 2.142, 0.855], [2.036, 10.752, 7.877], [7.158, 11.671, 9.262], [7.719, 5.605, 1.037], [2.592, 5.227, 0.102], [8.018, 5.251, 9.549], [4.388, 6.166, 4.034], [6.382, 4.279, 7.463]], "W": [[9.907, 6.23, 11.221], [0.335, 9.643, 9.898], [2.389, 8.118, 0.605], [4.174, 0.146, 8.981], [8.345, 2.798, 8.312], [2.975, 9.679, 10.339], [5.217, 11.308, 11.212], [3.994, 2.944, 8.128], [10.415, 8.844, 11.641], [0.151, 6.631, 1.009], [2.096, 4.979, 4.701], [11.482, 8.204, 5.738], [1.993, 4.545, 9.267], [6.12, 2.223, 9.818], [1.743, 3.399, 6.743], [0.196, 4.302, 11.65], [6.205, 7.076, 8.146], [9.549, 7.308, 1.956], [4.949, 8.837, 0.377], [8.169, 3.168, 2.143]]}}, "run_times": ["tight r²SCAN relaxation in our DFT code, 6 runs (98 to 102 atoms): 36 to 84 s each on 16 vCPUs (AMD EPYC).", "r²SCAN relaxations in our DFT code at a strain of each sign, 23 runs (98 to 102 atoms): 69 to 348 s each on 16 vCPUs (AMD EPYC, Intel Xeon)."]}